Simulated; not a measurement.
{"formula": "Hg3(SeO4)(TeO3)2", "space_group": "P2_1", "property": "band gap under pressure", "method": {"name": "r²SCAN+rVV10, from cells of slightly less and more volume with the shape and atoms relaxed, at 0 K", "program": "dft", "known_error": "In our tests of r²SCAN on nine mostly stiff crystals without moments, the gap's dE/d ln V was on average 1.0 eV from the measured one and its dE/dP 7 meV per GPa, though a soft crystal's error per GPa can be many times that."}, "notes": ["Its molecules, chains or layers are only weakly bound to one another, so the modulus, and any slope per GPa, is rough.", "The slopes leave out spin–orbit coupling, which can change them.", "The remaining notes are on the crystal's structure and ground state.", "The gap in r²SCAN+rVV10 is typically 20 to 30% too narrow, by our tests."], "caution": "Some of these results are doubtful; see the notes after them.", "values": {"gap_slope_with_pressure_meV_per_GPa": 5.9, "gap_slope_with_log_volume_eV": -0.35, "least_direct_gap_slope_with_log_volume_eV": -1.4, "hydrostatic_bulk_modulus_GPa": 60.2}, "structure": {"cell": {"a": 8.344, "b": 5.428, "c": 11.231, "beta": 109.59}, "sites": [["Hg", "2a", 0.0081, -0.0049, 0.3709], ["Hg", "2a", 0.0113, 0.026, 0.8858], ["Hg", "2a", 0.3051, 1, 0.6989], ["Te", "2a", 0.2786, 0.4853, 0.4456], ["Te", "2a", 0.3041, 0.5286, 0.9465], ["Se", "2a", 0.3513, 1.0073, 0.2154], ["O", "2a", 0.086, 0.3758, 0.3123], ["O", "2a", 0.1209, 0.6634, 0.9868], ["O", "2a", 0.147, 0.6878, 0.5161], ["O", "2a", 0.1637, 0.3323, 0.8097], ["O", "2a", 0.2235, 0.8368, 0.2676], ["O", "2a", 0.2623, 0.1907, 0.5314], ["O", "2a", 0.243, 0.1867, 0.0978], ["O", "2a", 0.3217, 0.8235, 0.8638], ["O", "2a", 0.4689, 0.1809, 0.334], ["O", "2a", 0.4761, 0.8221, 0.1689]], "relaxed_in": "r²SCAN+rVV10", "starting_structure": "a calculated one from the Materials Project"}, "ground_state": {"method": "r²SCAN+rVV10", "program": "dft", "energy_above_hull_meV_per_atom": 40, "band_gap_eV": 2.64, "band_gap_with_spin_orbit_eV": 2.58, "magnetic_order": "none"}, "notes_on_the_results": {"notes": ["With 2% less and more volume (steps of 0.02 in ln V), and the shape and atoms relaxed, the pressure changes by +1.27 and −1.14 GPa, which is a bulk modulus of 60.2 GPa. Each 1% of volume changes a by 0.57%, b by 0.41% and c by −0.02%, and the angles too.", "The r²SCAN+rVV10 gap changes by +4 meV when squeezed and by −10 meV when stretched, so dE/d ln V is −0.35 eV and dE/dP is 5.9 meV per GPa. The two sides differ, so that slope is rough.", "The least direct gap changes by +26 meV when squeezed and by −30 meV when stretched, so its dE/d ln V is −1.40 eV and its dE/dP is 23.3 meV per GPa.", "A slope of under 1 eV in the volume is within the method's error, so even its sign is unsure."]}, "run_times": {"this_property": ["r²SCAN+rVV10 relaxation in a fixed cell, 9 runs (32 atoms, 96 k-points): from 37 s (1 step) to 2.8 min (6 steps) on 16 vCPUs, summing to 15 min.", "r²SCAN+rVV10 single point with band energies, 3 runs (32 atoms, 24 k-points, bands at 35 k-points): 15 to 67 s each on 16 vCPUs, summing to 2.2 min.", "Together these used 4.7 vCPU-hours."]}}